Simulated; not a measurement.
{"formula": "BaNi12B6", "space_group": "R-3m", "property": "Raman spectrum", "method": {"name": "harmonic modes at Γ, from force constants by perturbation theory in r²SCAN", "program": "The DFT code, with our own scripts for the modes and their symmetries", "known_error": "In our tests on 8 metals, half of 23 measured Raman lines were met within 2.1%, but three were 13 to 15% off."}, "notes": ["Only a few kinds of bond are examined in naming a mode's motion, so it may also stretch others.", "The lines' areas aren't calculated.", "The k-points can move a metal's low modes far: in our tests a denser mesh raised one by half in one metal, and made a large imaginary one real in another."], "caution": "Some of these results are doubtful; see the notes after them.", "structure": {"cell": {"a": 9.627, "c": 7.385}, "sites": [["Ba", "3a", 0, 0, 0], ["Ni", "18g", 0.367, 0, 0.5], ["Ni", "18h", 0.093, 0.907, 0.3738], ["B", "18h", 0.1385, 0.8615, 0.631]], "relaxed_in": "r²SCAN", "starting_structure": "a measured one from the Crystallography Open Database"}, "values": {"lines_allowed_by_symmetry": 14, "strongest_line_cm-1": null, "strongest_line_percent_of_area": null, "strongest_line_efficiency_1e-9_per_cm_per_sr": null, "total_efficiency_1e-9_per_cm_per_sr": null, "lines": [{"frequency_cm-1": 137, "symmetry": "Eg", "kinetic_energy_and_motion": "Ni 96%"}, {"frequency_cm-1": 172, "symmetry": "A1g", "kinetic_energy_and_motion": "Ni 97%"}, {"frequency_cm-1": 176, "symmetry": "Eg", "kinetic_energy_and_motion": "Ni 97%"}, {"frequency_cm-1": 197, "symmetry": "Eg", "kinetic_energy_and_motion": "Ni 98%"}, {"frequency_cm-1": 237, "symmetry": "Eg", "kinetic_energy_and_motion": "Ni 95%"}, {"frequency_cm-1": 242, "symmetry": "A1g", "kinetic_energy_and_motion": "Ni 79%, B 21%"}, {"frequency_cm-1": 266, "symmetry": "A1g", "kinetic_energy_and_motion": "Ni 99%"}, {"frequency_cm-1": 282, "symmetry": "Eg", "kinetic_energy_and_motion": "Ni 95%"}, {"frequency_cm-1": 291, "symmetry": "Eg", "kinetic_energy_and_motion": "Ni 85%, B 15%"}, {"frequency_cm-1": 391, "symmetry": "A1g", "kinetic_energy_and_motion": "B 78%, Ni 22%; stretches Ni–B"}, {"frequency_cm-1": 392, "symmetry": "Eg", "kinetic_energy_and_motion": "B 73%, Ni 27%; stretches Ni–B"}, {"frequency_cm-1": 561, "symmetry": "Eg", "kinetic_energy_and_motion": "B 95%; stretches Ni–B"}, {"frequency_cm-1": 600, "symmetry": "Eg", "kinetic_energy_and_motion": "B 97%; stretches Ni–B"}, {"frequency_cm-1": 607, "symmetry": "A1g", "kinetic_energy_and_motion": "B 97%; stretches Ni–B"}], "optical_modes_by_where_symmetry_allows_them": {"Raman": "5A1g + 9Eg", "infrared": "6A2u + 9Eu", "neither Raman nor infrared": "3A1u + 4A2g"}}, "ground_state": {"method": "r²SCAN", "program": "dft", "energy_above_hull_meV_per_atom": 0, "magnetic_order": "none"}, "notes_on_the_results": {"notes": ["In r²SCAN the crystal has no gap, so any laser would be in resonance.", "A separate calculation of its harmonic spectrum, by frozen waves, found no imaginary mode at its own wavevectors."]}, "run_times": {"this_property": ["r²SCAN DFPT Γ-point phonons with their ground state (19 atoms, 400 k-points): 68 min on 16 vCPUs (AMD EPYC)."]}}